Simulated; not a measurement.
{"formula": "Rb3NiO3", "space_group": "C2/m", "property": "magnetic ground state among collinear orders", "method": {"name": "r²SCAN+U (U = 2.4 eV on Ni)", "program": "dft", "known_error": "On oxides and halides with a U in our tests, it told rightly whether a magnet has a net moment or is an antiferromagnet in 158 of 184, missed measured ordered moments by 0.3 μB on average, and gave an order to 10 of 11 that really have none. Its competing phases and elements may have used any of our builds. Put on one zero, their energies agreed within 0.13 meV per atom in nine of ten, but about one magnetic run in fifty ended in another state."}, "notes": ["The moments are spins alone, and a site's is that within a sphere whose radius is about 0.4 of its atom's shortest bond.", "A label such as O1 counts that element's sites, in the structure's order.", "In our tests on oxides, the gap in r²SCAN with a U missed measured ones by 0.5 eV on average, and was about as often too wide as too narrow."], "caution": "Some of these results are doubtful; see the notes after them.", "values": {"magnetic_order": "antiferromagnetic", "kind_of_order_is_decided_in_this_method": true, "net_moment_μB_per_formula_unit": 0.0, "site_moments_μB": {"Ni": [1.84, -1.84], "O1": [0.33, -0.33], "O2": [0.28, -0.28]}, "list_of_orders": [{"order": "the ground state's order (spins opposed in none of the Ni–Ni pairs at 2.81 Å, none at 5.72 Å, all at 5.85 Å and none at 6.20 Å)", "energy_meV_per_magnetic_atom": -1.8}, {"order": "spins opposed in none of the Ni–Ni pairs at 2.81 Å, all at 5.72 Å, none at 5.85 Å and half at 6.20 Å", "energy_meV_per_magnetic_atom": -1.6}, {"order": "spins opposed in none of the Ni–Ni pairs at 2.81 Å, none at 5.72 Å, all at 5.85 Å and all at 6.20 Å", "energy_meV_per_magnetic_atom": -1.4}, {"order": "spins opposed in none of the Ni–Ni pairs at 2.81 Å, none at 5.72 Å, none at 5.85 Å and all at 6.20 Å", "energy_meV_per_magnetic_atom": -1.4}, {"order": "parallel spins", "energy_meV_per_magnetic_atom": 0}, {"order": "spins opposed in all of the Ni–Ni pairs at 2.81 Å, all at 5.72 Å, all at 5.85 Å and none at 6.20 Å", "energy_meV_per_magnetic_atom": 4.9}]}, "structure": {"cell": {"a": 7.482, "b": 11.328, "c": 6.682, "beta": 103.17}, "sites": [["Rb", "4g", 0, 0.1846, 0], ["Rb", "4h", 0, 0.2581, 0.5], ["Rb", "4i", 0.3742, 0, 0.1597], ["Ni", "4i", 0.1688, 0, 0.6455], ["O", "4i", 0.0905, 0, 0.3495], ["O", "8j", 0.2132, 0.3682, 0.2337]], "relaxed_in": "r²SCAN+U (U = 2.4 eV on Ni)", "starting_structure": "a guess, made by putting other elements into another crystal's structure, and relaxing or resizing it with learned potentials"}, "ground_state": {"method": "r²SCAN+U", "program": "dft", "energy_above_hull_meV_per_atom": 0}, "notes_on_the_results": {"notes": ["By their coarse meshes of k-points, the list's energies can be several meV off.", "Spins are parallel out to 5.72 Å, and opposed in all of the Ni–Ni pairs at 5.85 Å and in all at 6.03 Å. The spins form (001) layers 1.9 to 4.6 Å apart, two up and two down.", "This is the lowest state found from 13 collinear starts. The list's distances and energies, per Ni, are from rougher runs with fewer k-points, on the structure relaxed from parallel spins. With the full k-points, and relaxed only where that promised a gain, this state lies 1.8 meV per Ni below parallel spins. Relaxing this order promised next to no gain, so its structure is the one to which the parallel start relaxed. The list leaves out further states, from −1.0 up.", "The electrons with a U may settle in several states, and this is the lowest that a search found in this cell."]}}